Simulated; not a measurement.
{"formula": "GaSe", "space_group": "R3m", "property": "point defect", "of": {"defect": "I on Se's site", "site": ["Se", "3a", 0, 0, 0.2853]}, "method": {"name": "HSE06 supercell at one k-point, with the atoms relaxed from where r²SCAN+rVV10 left them after a search in PBEsol, and corrected for its size, with r²SCAN+rVV10's changes of energy in a larger supercell of 128 atoms", "program": "VASP 6.6.1, with our DFT code for the band gap and the permittivities, and pydefect 0.10.1 for the correction", "known_error": "Twenty donors' levels were 0.13 eV from measured ones on average, but the eight deeper than 0.1 eV were 0.3 off and the worst 1.2; those tests had no larger supercell and no relaxation in the hybrid."}, "notes": ["Only the nearest neighbours are listed, so longer bonds may be left out. An element's sites are numbered in the order in which the structure lists them.", "The remaining notes are on the crystal's structure and ground state.", "The gap in r²SCAN+rVV10 is typically 20 to 30% too narrow, by our tests."], "structure": {"cell": {"a": 3.755, "c": 24.09}, "sites": [["Ga", "3a", 0, 0, 0], ["Ga", "3a", 0, 0, 0.1009], ["Se", "3a", 0, 0, 0.2853], ["Se", "3a", 0, 0, 0.4823]], "relaxed_in": "r²SCAN+rVV10", "starting_structure": "a calculated one from the Materials Project"}, "values": {"host_band_gap_eV": 1.83, "stable_charges": [1, -1], "further_charges_may_be_stable": true, "transition_levels": [{"charges": "+1/-1", "above_valence_band_eV": 1.39, "below_conduction_band_eV": 0.44}]}, "ground_state": {"method": "r²SCAN+rVV10", "program": "our DFT code", "energy_above_hull_meV_per_atom": 0, "magnetic_order": "none"}, "notes_on_the_results": {"notes": ["Charges from +1 to −1 were calculated, in a supercell of 48 atoms whose images lie 11.2 Å apart. There, at one mean-value k-point, away from Γ, VASP relaxed 18 defect structures with PBEsol, and then, with r²SCAN+rVV10, the best at each charge that the defect held. A relaxation stops, often at its first step in the second functional, once it is predicted to gain under 4 meV more in the first or 8 meV in the second, and that gain is counted. One that runs out of steps may have up to 50 meV left. The size correction (after Kumagai and Oba) uses a static permittivity of 6.1 to 10.4 by axis. Each of two sites of Se had its own search through the charges. The numbers here are for the site Se1, on which the defect costs least in r²SCAN+rVV10, to within 0.05 eV, at a charge of −1.", "VASP then relaxed the perfect cell and three of the defect's structures in HSE06, on the same lattice but without dispersion forces. The perfect cell's atoms moved by up to 0.02 Å, which gained 0.01 eV, and the defect's structures were given the same moves beforehand. The valence-band top is the perfect cell's highest level, moved by r²SCAN's step from its k-point to the true top. The gap of 1.83 eV is HSE06's by our DFT code on r²SCAN's structure, less the 0.01 eV by which relaxing narrowed it at the cell's k-point.", "With r²SCAN+rVV10, VASP also relaxed the states that are stable or nearly so in a larger supercell, of 128 atoms whose images lie 15.0 Å apart, and corrected them likewise. That changed their energies by +0.02 eV at +1, −0.01 eV at 0 and +0.05 eV at −1. HSE06 wasn't run in that cell, and its energies at those charges are given the same changes.", "As the Fermi level rises through the gap, the defect's charge goes from +1 to −1. (+1/−1) lies 1.39 eV above the valence-band top and 0.44 eV below the conduction-band bottom. It takes more than one electron at once, but there the charge 0 lies 0.00 eV higher, so near that a negative U isn't shown.", "Counting from the valence-band top, the study from r²SCAN+rVV10's energies, in HSE06's gap of 1.84 eV on r²SCAN's structure, has (+1/0) at 1.27 eV; (0/−1) at 1.29 eV.", "At a charge of +1, it has 3 Ga at 2.76 Å, where Se had 3 Ga at 2.45 Å. At a charge of −1, it has 2 Ga at 2.66 Å, where Se had 3 Ga at 2.45 Å, and one Ga atom has moved 1.4 Å away from the defect's site.", "The defect's own relaxation in HSE06 gained 0.01 eV at +1, 0.01 eV at 0 and 0.01 eV at −1.", "The following capture's numbers are only for information, and aren't settled, since one of its two states isn't counted as stable. At a charge of −1 the defect can capture a hole from the valence-band top, which frees 1.39 eV. The atoms then move, by 13.2 amu^½ Å in mass-weighted distance, and give 0.49 eV to phonons, so the emission peaks at 0.90 eV. Of that relaxation, 0.04 eV is the correction for the cell's size, mostly for the ions' polarisation beyond it. The motion and its forces are only those within the cell. By the forces that set off that motion, the phonons' mean energy is 19 meV, and so the Huang–Rhys factor is 26. That makes the band 0.23 eV wide at half its height in the cold, and 0.38 eV at 300 K. The two states' parabolas cross 0.41 eV up, which is the classical barrier to capture without light. Any error in HSE06's gap passes into these energies. This capture is at the level (0/−1), 1.39 eV above the valence-band top and 0.44 eV below the conduction-band bottom. That isn't among the levels above, since the state at a charge of 0 misses being stable by 0.00 eV where it comes nearest. In that state, with one unpaired electron and 33% of the atoms' spin on one Ga, it has 2 Ga at 2.68 Å, where Se had 3 Ga at 2.45 Å, and one Ga atom has moved 1.0 Å away from the defect's site.", "The levels on the other site are only for information, and are from r²SCAN+rVV10's energies in the first supercell, counted from HSE06's valence-band top. On Se2 it costs as much in mid-gap, and has (+1/−1) at 1.29 eV."]}, "run_times": {"this_property": ["Our DFT code, r²SCAN single point, 2 runs (4 atoms): 5 s (100 k-points) and 12 s (400 k-points) on 4 vCPUs.", "Our DFT code, r²SCAN single point with band energies, 4 runs (4 atoms): from 7 s (100 k-points, bands at 25 k-points) to 11 s (100 k-points, bands at 80 k-points) on 4 vCPUs, summing to 36 s.", "Our DFT code, HSE06 single point with band energies (4 atoms, 196 k-points, bands at 2 k-points): 23 s on 16 vCPUs (AMD EPYC).", "Our DFT code, r²SCAN DFPT Γ-point phonons, permittivity and Born charges with their ground state (4 atoms, 256 k-points, 864-point k-mesh for the density and further k-points of its own for the field's response): 31 s on 16 vCPUs (AMD EPYC).", "pydefect, finite-size charge corrections, 21 runs: 2 to 3 s each on 4 vCPUs, summing to 52 s.", "Its runs, timed or not, include those on the perfect crystal, and the semilocal search for the defect's structures."]}}